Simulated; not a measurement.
{"formula": "CsTa(PO4)2", "space_group": "C2/m", "property": "elastic stiffness", "method": {"name": "r²SCAN, from the stresses under small strains with the atoms relaxed, at 0 K", "program": "dft", "known_error": "In our tests of r²SCAN on semiconductors and insulators without moments, the bulk modulus was typically 6% from the measured one (167 crystals), and the shear modulus 4%, mostly too high (57)."}, "notes": ["The values leave out spin–orbit coupling.", "The remaining notes are on the crystal's structure and ground state.", "In a wide-gap oxide of Ti, V, Nb, Ta, Mo or W, the gap in r²SCAN is typically 0 to 15% below the measured edge of absorption, by our tests."], "caution": "Some of these results are doubtful; see the notes after them.", "values": {"bulk_modulus_GPa": null, "shear_modulus_GPa": null, "young_modulus_GPa": null, "poisson_ratio": null, "elastically_stable": null, "elastic_constants_GPa": null, "density_g_per_cm3": 4.12}, "structure": {"cell": {"a": 8.737, "b": 5.246, "c": 8.879, "beta": 93.39}, "sites": [["Cs", "2a", 0, 0, 0], ["Ta", "2c", 0, 0, 0.5], ["P", "4i", 0.3563, 0, 0.6922], ["O", "4i", 0.2113, 0, 0.5813], ["O", "4i", 0.322, 0, 0.8531], ["O", "8j", 0.0486, 0.2636, 0.3521]], "relaxed_in": "r²SCAN", "starting_structure": "a calculated one from the Materials Project"}, "ground_state": {"method": "r²SCAN", "program": "dft", "energy_above_hull_meV_per_atom": 0, "magnetic_order": "none"}, "notes_on_the_results": {"notes": ["A strain of about 1% moves atoms by up to 0.17 Å, too far for the stresses to be taken as linear in it, so there are no reliable elastic constants. The crystal is very soft along that motion, or unstable. Atoms of the site O3, counting that element's sites in the structure's order, move furthest, one of them roughly along [12−1], under the strain ε₂ = −1%, ε₄ = +1.5% (x along a and y in the plane of a and b).", "A linear fit to the stresses all the same gives, in GPa, C₁₁ = 66.1, C₁₂ = 35.1, C₁₃ = 8.3, C₂₂ = 138, C₂₃ = 17.7, C₃₃ = 35.6, C₄₄ = 11.4, C₅₅ = 15.2, C₆₆ = 22.4, C₁₅ = −10.9, C₂₅ = 0.6, C₃₅ = −2.8, C₄₆ = −15.9 (atoms relaxed under strains of about 1%, x along a and y in the plane of a and b). Hill's mean of those gives a bulk modulus of 32.5 GPa and a shear modulus of 11.1 GPa. These numbers may be far off, and don't count as results."]}, "run_times": {"this_property": ["r²SCAN relaxation in a fixed cell for the elastic constants, 8 runs (12 atoms, 96 k-points): from 9 s (5 steps) to 20 s (7 steps) on 16 vCPUs (AMD EPYC), summing to 2.0 min."]}}